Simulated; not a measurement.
{"formula": "RbBaInBr6", "space_group": "P-31c", "property": "relaxed structure and formation energy", "method": {"name": "r²SCAN+rVV10", "program": "dft"}, "notes": ["A learned potential took the relaxation's first steps, and DFT finished it. No distortion of lower symmetry was looked for, except any that an order of spins or orbitals brings, so the crystal may be unstable against one.", "The hull is built from a list of measured and predicted phases of these elements, in the same method. Most of those were relaxed by a learned potential and then loosely by DFT, which in a few left the potential's cell as it was.", "The formation energy is relative to bcc Rb, bcc Ba, fcc In and solid Br₂.", "Our list of phases has no other structure of this formula, so none was compared.", "The gap of a halide in r²SCAN+rVV10 is typically 25 to 35% too narrow, by our tests."], "values": {"formation_energy_eV_per_atom": -1.685, "energy_above_hull_meV_per_atom": 79, "cohesive_energy_eV_per_atom": 3.31, "band_gap_eV": 3.3, "gap_is_direct": true, "least_direct_gap_eV": 3.3, "density_g_per_cm3": 3.88, "volume_Å3_per_atom": 38.85, "magnetic_order": "none", "dimensions_of_bonding": 3, "is_polar": false, "nearest_neighbours_Å": {"In–Br": 2.69, "Ba–Br": 3.22, "Rb–Br": 3.37}, "neighbours": {"Rb": "6 Br at 3.37 Å [RbBr₆ octahedron, angles 83 to 97°]", "Ba": "6 Br at 3.22 Å [BaBr₆ octahedron, angles 72 to 98°]", "In": "6 Br at 2.69 Å [InBr₆ octahedron]", "Br": "1 In at 2.69 Å, 1 Ba at 3.22 Å and 1 Rb at 3.37 Å"}, "lowest_mixture_of_other_formulas": [{"formula": "Rb3In2Br9", "space_group": "P6_3/mmc", "share_of_atoms": 0.518, "formation_energy_eV_per_atom": -1.471, "structure_is_from": "Alexandria"}, {"formula": "BaBr2", "space_group": "Pnma", "share_of_atoms": 0.333, "formation_energy_eV_per_atom": -2.556, "structure_is_from": "the Materials Project"}, {"formula": "InBr3", "space_group": "C2/m", "share_of_atoms": 0.148, "formation_energy_eV_per_atom": -1.007, "structure_is_from": "the Materials Project"}], "energy_above_that_mixture_meV_per_atom": 79}, "structure": {"cell": {"a": 7.852, "c": 13.095}, "sites": [["Rb", "2b", 0, 0, 0], ["Ba", "2c", "1/3", "2/3", 0.25], ["In", "2d", "2/3", "1/3", 0.25], ["Br", "12i", 0.0507, 0.3935, 0.6295]], "relaxed_in": "r²SCAN+rVV10", "before_relaxation": {"source": "a calculated one from the Alexandria database", "space_group": "P-31c", "cell": {"a": 7.942, "c": 14.147}, "sites": [["Rb", "2b", 0, 0, 0], ["Ba", "2c", "1/3", "2/3", 0.25], ["In", "2d", "2/3", "1/3", 0.25], ["Br", "12i", 0.0496, 0.393, 0.6367]]}}, "notes_on_the_results": {"notes": ["Through its 6 Br, Ba shares edges with 3 In. Through its 6 Br, In shares edges with 3 Ba. That count leaves out Rb.", "No moments survive from a start with parallel spins.", "The band gap is direct, at Γ."], "on_the_method": {"known_error": "On compounds with a large volume per atom in our tests, it missed measured formation enthalpies by 0.06 eV per atom and volumes by 1.7% on average. Its competing phases and elements may have used any of our builds. Put on one zero, their energies agreed within 0.13 meV per atom in nine of ten, but about one magnetic run in fifty ended in another state."}}, "run_times": {"relaxation_and_ground_state": ["The learned potential PET-MAD, first guess at the structure, which DFT may not use (18 atoms): 10 s on 4 vCPUs (Intel Xeon).", "r²SCAN+rVV10 single point (18 atoms, 18 k-points, spin-polarised): 44 s on 4 vCPUs (Intel Xeon).", "r²SCAN+rVV10 relaxation, 3 runs (18 atoms): from 8 s (18 k-points, 2 steps) to 12 s (75 k-points, 2 steps) on 16 vCPUs (Intel Xeon), summing to 32 s.", "r²SCAN+rVV10 single point with band energies, 2 runs (18 atoms, 18 k-points): 10 s (bands at 32 k-points) and 10 s (bands at 10 k-points) on 16 vCPUs.", "Together these used 17 vCPU-minutes."]}}